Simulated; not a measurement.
{"molecule": "TaCl2(OMe)", "what": "How dichloro(methoxo)tantalum ionises, takes up an electron and breaks into ions, in the gas", "formula": "CH3Cl2OTa", "ligands": {"OMe": "methoxo"}, "about": "Each species is calculated as one molecule in vacuum, in its lowest form found. Molecules are chosen to fill series, and some have never been made.", "series": ["The ions of MCl2(OMe), in the gas", "The ions of TaCl2X, in the gas", "The ions of TaClₙ(OMe), in the gas", "The ions of TaCl₃₋ₙ(OMe)ₙ, in the gas", "Ions by the loss of Cl from MCl2(OMe), in the gas", "Ions by the loss of Cl from TaCl2X, in the gas", "Ions by the loss of Cl from TaClₙ(OMe), in the gas", "Ions by the loss of OMe from MCl2(OMe), in the gas", "Ions by the loss of X from TaCl2X, in the gas", "Ions by the loss of OMe from TaClₙ(OMe), in the gas"], "method": {"program": "PySCF 2.15.1, with density fitting. Our own code converges most of its orbitals, by direct minimisation, moves the atoms, and does some of its sums in a faster order.", "structures": "Relaxed in ωB97X-D3(BJ) and def2-TZVP (def2-SVP on C and H past 12 atoms), with core potentials beyond Kr, and with diffuse s and p functions for an anion. Differences of its forces gave the harmonic vibrations. Hirshfeld's charges and spins rest on spherical, spin-restricted Hartree–Fock atoms in their ground configurations, with fractional fillings.", "search": "A neutral's shapes, conformers and spins were searched with the learned potential OrbMol-v2, and then with DFT. Each ion was relaxed in its likely spins, first in def2-SVP, from the neutral's structure, from forms that the potential proposed and, with up to 8 atoms, from stretched and bent ones. It's the lowest form that any start reached, even if its bonds changed. Other isomers weren't searched for, and may lie lower.", "energies": "Differences of single points on those structures, with all electrons and scalar relativity (X2C), in x2c-TZVPPall with diffuse s, p and d functions (on H, x2c-TZVPall with a diffuse s). Each electronic state is the lowest found in ωB97X-D3(BJ), and the other methods start from it. Open shells are unrestricted, and so is a singlet where that was found to lower it. The main method is ωB97M-V, whose VV10 term is added after convergence, and B2GP-PLYP is a double hybrid. Each species has the spin that is lowest in ωB97M-V, unless all three other functionals put another lower. PBE0, and r²SCAN more so, tend to spread a hole or an extra electron too widely, which makes such ions too stable. An anion counts only if it holds its electron, in ωB97M-V and at its own structure, since the energy of one that doesn't depends on the basis.", "CCSD(T)": "On BHandHLYP's determinant of the same state, in x2c-QZVPPall with diffuse s to f functions (on H, x2c-TZVPPall with diffuse s and p). The empty orbitals are cut to the natural ones with fillings over about 10⁻⁴, and MP2 adds the rest. The valence is correlated, with the outer core of groups 1 to 12 and the filled d shell of groups 13 and 14. It isn't extrapolated to a complete basis.", "shared_terms": "Every method's value includes the same spin–orbit shift, from two-component X2C with Boettger's screening, in a split-valence basis, with 30% exact and 70% non-collinear Slater exchange, whose spin part is scaled where a transition metal's spin would otherwise change. In tests that scaling itself lowered a state by up to 0.14 eV (2% of an ionisation energy), and which states had it isn't recorded. The shift can also miss much of a degenerate level's lowering, which matters most in small radicals of heavy metals. Adiabatic values and thresholds are for 0 K, with the same unscaled zero-point energies. Vertical ones have none. An affinity is positive where the anion lies below the neutral.", "neutrals_whose_search_was_refined_in_PBE0-D3(BJ)_in_dft": ["TaCl2", "OCH3"]}, "checks_against_measurements": ["On 24 measured vertical ionisation energies of transition metals' compounds (d⁰ and d¹⁰ halides and oxides, metallocenes and two carbonyls), ωB97M-V is off by a mean of 0.22 eV (2.3%), which passes the limit of 5% that was set beforehand, as do its trends. It had no case like this one, so this counts as unchecked.", "On 23 measured adiabatic ionisation energies of transition metals' compounds (small oxides, carbonyls, Cp compounds and three monofluorides), ωB97M-V is off by a mean of 0.22 eV (2.9%), which passes the limit of 5% that was set beforehand, as do its trends. It had no case like this one, so this counts as unchecked.", "On 36 measured adiabatic electron affinities of transition metals' compounds (mostly oxides and carbonyls, with only two halides), ωB97M-V is off by a mean of 0.20 eV (9.8%), which passes the limit of 12% that was set beforehand, as do its trends. It had no case like this one, so this counts as unchecked.", "On 14 measured vertical detachment energies (two thirds of them of metal halides' closed-shell anions), ωB97M-V is off by a mean of 0.13 eV (2.7%), but that is too few to judge. It gave no value for 1 more. Its mean signed error is -2.0%, and its largest is 0.22 eV. Its differences between related molecules are 17% off, and 5 of the 5 that are clearly not zero have the right sign. The other methods' mean errors are PBE0-D3(BJ) 11.1% on 14, r²SCAN-D4 15.0% on 14, B2GP-PLYP-D3(BJ) 5.4% on 14, CCSD(T) 1.2% on 14.", "On 16 measured thresholds of dissociative ionisation (of halomethanes, three hydrides and three carbonyls), ωB97M-V is off by a mean of 0.25 eV (2.1%), which passes the limit of 3% that was set beforehand, as do its trends. It had no case like this one, so this counts as unchecked.", "Vertical affinities and the other thresholds have no check of their own."], "check_of_the_search": "120 of these molecules, of up to 25 atoms, were drawn at random and calculated again from other starts, with twice the search. Of 63 main-group ones, 59 kept their ionisation energies and adiabatic affinity within 0.05 eV (about 0.5% of an ionisation energy), and in 1 a value changed by over 0.2 eV or only one search found the ion. Of 57 with a transition metal, 54 kept their ionisation energies and adiabatic affinity within 0.05 eV (about 0.5% of an ionisation energy), and in none a value changed by over 0.2 eV or only one search found the ion.", "check_in_a_second_code": "Psi4 1.11 repeated ωB97M-V's single points for 56 small molecules drawn at random, from its own first guess and with no search for the electronic state. Of 99 adiabatic ionisation energies and affinities, 88 agree within 0.02 eV (about 0.2% of an ionisation energy, or 1% of an affinity), and 9 differ by over 0.1 eV. In 8 of those Psi4's total energies are the higher, as they would be if it stopped in a higher state. The median difference is 0.3 meV. ", "doubts": ["Some of these results are doubtful; see the notes after them."], "ionisation": {"vertical_ionisation_energy": {"eV": {"ωB97M-V": 7.1, "PBE0-D3(BJ)": 6.92, "r²SCAN-D4": 6.87, "B2GP-PLYP-D3(BJ)": 6.89, "CCSD(T)": 7.0}, "agreement": "They agree on its sign, and span 0.23 eV (3% of ωB97M-V's).", "of_which_eV": {"spin–orbit": 0.1}}, "adiabatic_ionisation_energy": {"eV": {"ωB97M-V": 6.98, "PBE0-D3(BJ)": 6.81, "r²SCAN-D4": 6.76, "B2GP-PLYP-D3(BJ)": 6.78, "CCSD(T)": 6.91}, "agreement": "They agree on its sign, and span 0.22 eV (3% of ωB97M-V's).", "of_which_eV": {"zero-point": 0.01, "spin–orbit": 0.09}}, "the_ion's_relaxation_from_the_neutral's_structure_in_ωB97M-V_eV": -0.13, "the_orbital_that_is_emptied_in_ωB97M-V": {"percent_on": {"Ta 5d": 67, "Ta 6s": 29}, "rms_radius_Å": 1.5, "note": "One of the two states is a broken-symmetry singlet, which can make this orbital too local.", "without_that_electron_it_is_a": "doublet"}}, "attachment": {"vertical_electron_affinity": {"eV": {"ωB97M-V": 0.48, "PBE0-D3(BJ)": 0.55, "r²SCAN-D4": 0.45, "B2GP-PLYP-D3(BJ)": 0.57, "CCSD(T)": 0.6}, "agreement": "They agree on its sign, and span 0.15 eV (31% of ωB97M-V's).", "of_which_eV": {"spin–orbit": -0.07}}, "adiabatic_electron_affinity": {"of_which_eV": {"zero-point": 0.04, "spin–orbit": -0.04}}, "anion's_vertical_detachment_energy": {"eV": {"ωB97M-V": 1.14, "PBE0-D3(BJ)": 1.0, "r²SCAN-D4": 1.0, "B2GP-PLYP-D3(BJ)": 1.14, "CCSD(T)": 1.21}, "agreement": "They agree on its sign, and span 0.21 eV (18% of ωB97M-V's).", "of_which_eV": {"spin–orbit": 0.04}}, "the_extra_electron's_orbital_in_the_relaxed_anion_in_ωB97M-V": {"percent_on": {"Ta 5d": 50, "Ta 6s": 43, "beyond the free atoms' filled and partly filled shells": 5}, "rms_radius_Å": 2.0, "without_that_electron_it_is_a": "triplet"}}, "breaking": {"a_threshold_is": "The least energy that an electron has to bring, for two parts at rest in their lowest forms. An ion can appear later than that, since no barrier or rate of breaking is calculated, and attachment happens only at the molecule's resonances, which aren't calculated either. A negative threshold means that the step gives out energy. To break a bond into neutrals or an ion pair, an electron usually has to excite the molecule first, which can take several eV more than the energy given. Only the breaks that are listed were calculated, and another, such as one within a ligand or the loss of H2 or HX, may need less.", "breaks": [{"parts": [{"species": "TaCl(OMe)", "name": "chloro(methoxo)tantalum", "spins": {"TaCl(OMe)": "doublet", "TaCl(OMe)⁺": "triplet", "TaCl(OMe)⁻": "triplet"}, "in_ωB97M-V_eV": {"adiabatic ionisation energy": 7.31, "adiabatic electron affinity": 0.84}}, {"species": "Cl", "name": "chlorine atom", "spins": {"Cl": "doublet", "Cl⁺": "triplet", "Cl⁻": "singlet"}, "in_ωB97M-V_eV": {"adiabatic ionisation energy": 12.99, "adiabatic electron affinity": 3.59}}], "thresholds": [{"bond dissociation energy at 0 K": "TaCl2(OMe) → TaCl(OMe) + Cl", "eV": {"ωB97M-V": 4.7, "PBE0-D3(BJ)": 4.75, "r²SCAN-D4": 4.81, "B2GP-PLYP-D3(BJ)": 4.75, "CCSD(T)": 4.69}, "agreement": "They agree on its sign, and span 0.12 eV (3% of ωB97M-V's).", "of_which_eV": {"zero-point": -0.03, "spin–orbit": -0.16}}, {"dissociative ionisation": "e⁻ + TaCl2(OMe) → TaCl(OMe)⁺ + Cl + 2 e⁻", "eV": {"ωB97M-V": 12.01, "PBE0-D3(BJ)": 11.82, "r²SCAN-D4": 11.89, "B2GP-PLYP-D3(BJ)": 11.88, "CCSD(T)": 11.96}, "agreement": "They agree on its sign, and span 0.19 eV (2% of ωB97M-V's).", "of_which_eV": {"zero-point": -0.02, "spin–orbit": -0.04}, "dissociation_energy_of_TaCl2(OMe)⁺_into_these_in_ωB97M-V_eV": 5.03}, {"dissociative ionisation": "e⁻ + TaCl2(OMe) → TaCl(OMe) + Cl⁺ + 2 e⁻", "eV": {"ωB97M-V": 17.69, "PBE0-D3(BJ)": 17.72, "r²SCAN-D4": 17.84, "B2GP-PLYP-D3(BJ)": 17.64, "CCSD(T)": 17.59}, "agreement": "They agree on its sign, and span 0.25 eV (1% of ωB97M-V's).", "of_which_eV": {"zero-point": -0.03, "spin–orbit": -0.14}, "dissociation_energy_of_TaCl2(OMe)⁺_into_these_in_ωB97M-V_eV": 10.7}, {"dissociative attachment": "e⁻ + TaCl2(OMe) → TaCl(OMe)⁻ + Cl", "eV": {"ωB97M-V": 3.86, "PBE0-D3(BJ)": 3.92, "r²SCAN-D4": 4.19, "B2GP-PLYP-D3(BJ)": 3.9, "CCSD(T)": 3.76}, "agreement": "They agree on its sign, and span 0.43 eV (11% of ωB97M-V's).", "of_which_eV": {"zero-point": -0.06, "spin–orbit": 0.04}, "dissociation_energy_of_TaCl2(OMe)⁻_into_these_in_ωB97M-V_eV": 4.62}, {"dissociative attachment": "e⁻ + TaCl2(OMe) → TaCl(OMe) + Cl⁻", "eV": {"ωB97M-V": 1.11, "PBE0-D3(BJ)": 1.23, "r²SCAN-D4": 1.24, "B2GP-PLYP-D3(BJ)": 1.25, "CCSD(T)": 1.16}, "agreement": "They agree on its sign, and span 0.14 eV (13% of ωB97M-V's).", "of_which_eV": {"zero-point": -0.03, "spin–orbit": -0.12}, "dissociation_energy_of_TaCl2(OMe)⁻_into_these_in_ωB97M-V_eV": 1.87}, {"ion pair": "e⁻ + TaCl2(OMe) → TaCl(OMe)⁺ + Cl⁻ + e⁻", "eV": {"ωB97M-V": 8.43, "PBE0-D3(BJ)": 8.3, "r²SCAN-D4": 8.32, "B2GP-PLYP-D3(BJ)": 8.37, "CCSD(T)": 8.44}, "agreement": "They agree on its sign, and span 0.14 eV (2% of ωB97M-V's).", "of_which_eV": {"zero-point": -0.02, "spin–orbit": 0.0}}]}, {"parts": [{"species": "TaCl2", "name": "tantalum dichloride", "spins": {"TaCl2": "quartet", "TaCl2⁺": "triplet", "TaCl2⁻": "triplet"}, "in_ωB97M-V_eV": {"adiabatic ionisation energy": 7.72, "adiabatic electron affinity": 1.7}}, {"species": "OCH3", "name": "methoxy radical", "spins": {"OCH3": "doublet", "OCH3⁺": "singlet", "OCH3⁻": "singlet"}, "in_ωB97M-V_eV": {"adiabatic ionisation energy, to OCH3⁺ (rearranged)": 7.17, "adiabatic electron affinity": 1.46}, "notes": ["OCH3⁺ has 1 stretched or broken C–H bond (1.89 Å) and 1 new O–H contact at a bonding distance (0.98 Å).", "In the search's def2-SVP, the lowest form with the neutral's bonds is a triplet 3.5 eV higher, which may not be a minimum."]}], "thresholds": [{"bond dissociation energy at 0 K": "TaCl2(OMe) → TaCl2 + OCH3", "eV": {"ωB97M-V": 5.14, "PBE0-D3(BJ)": 4.82, "r²SCAN-D4": 4.92, "B2GP-PLYP-D3(BJ)": 5.18, "CCSD(T)": 5.13}, "agreement": "They agree on its sign, and span 0.36 eV (7% of ωB97M-V's).", "of_which_eV": {"zero-point": -0.15, "spin–orbit": 0.13}}, {"dissociative ionisation": "e⁻ + TaCl2(OMe) → TaCl2⁺ + OCH3 + 2 e⁻", "eV": {"ωB97M-V": 12.86, "PBE0-D3(BJ)": 12.58, "r²SCAN-D4": 12.62, "B2GP-PLYP-D3(BJ)": 12.89, "CCSD(T)": 12.96}, "agreement": "They agree on its sign, and span 0.38 eV (3% of ωB97M-V's).", "of_which_eV": {"zero-point": -0.14, "spin–orbit": 0.02}, "dissociation_energy_of_TaCl2(OMe)⁺_into_these_in_ωB97M-V_eV": 5.88}, {"dissociative ionisation": "e⁻ + TaCl2(OMe) → TaCl2 + OCH3⁺ (rearranged) + 2 e⁻", "eV": {"ωB97M-V": 12.32, "PBE0-D3(BJ)": 12.19, "r²SCAN-D4": 12.36, "B2GP-PLYP-D3(BJ)": 12.35, "CCSD(T)": 12.27}, "agreement": "They agree on its sign, and span 0.17 eV (1% of ωB97M-V's).", "of_which_eV": {"zero-point": -0.04, "spin–orbit": 0.13}, "dissociation_energy_of_TaCl2(OMe)⁺_into_these_in_ωB97M-V_eV": 5.33}, {"dissociative attachment": "e⁻ + TaCl2(OMe) → TaCl2⁻ + OCH3", "eV": {"ωB97M-V": 3.44, "PBE0-D3(BJ)": 3.48, "r²SCAN-D4": 3.72, "B2GP-PLYP-D3(BJ)": 3.62, "CCSD(T)": 3.52}, "agreement": "They agree on its sign, and span 0.28 eV (8% of ωB97M-V's).", "of_which_eV": {"zero-point": -0.15, "spin–orbit": 0.07}, "dissociation_energy_of_TaCl2(OMe)⁻_into_these_in_ωB97M-V_eV": 4.2}, {"dissociative attachment": "e⁻ + TaCl2(OMe) → TaCl2 + OCH3⁻", "eV": {"ωB97M-V": 3.68, "PBE0-D3(BJ)": 3.45, "r²SCAN-D4": 3.53, "B2GP-PLYP-D3(BJ)": 3.68, "CCSD(T)": 3.59}, "agreement": "They agree on its sign, and span 0.23 eV (6% of ωB97M-V's).", "of_which_eV": {"zero-point": -0.18, "spin–orbit": 0.13}, "dissociation_energy_of_TaCl2(OMe)⁻_into_these_in_ωB97M-V_eV": 4.43}, {"ion pair": "e⁻ + TaCl2(OMe) → TaCl2⁻ + OCH3⁺ (rearranged) + e⁻", "eV": {"ωB97M-V": 10.62, "PBE0-D3(BJ)": 10.85, "r²SCAN-D4": 11.16, "B2GP-PLYP-D3(BJ)": 10.79, "CCSD(T)": 10.66}, "agreement": "They agree on its sign, and span 0.54 eV (5% of ωB97M-V's).", "of_which_eV": {"zero-point": -0.04, "spin–orbit": 0.07}}]}], "notes": ["In ωB97M-V the lowest dissociative ionisation here is e⁻ + TaCl2(OMe) → TaCl(OMe)⁺ + Cl + 2 e⁻, at 12.01 eV. It's the lowest in the other methods too.", "In ωB97M-V the lowest dissociative attachment here is e⁻ + TaCl2(OMe) → TaCl(OMe) + Cl⁻, at 1.11 eV. It's the lowest in the other methods too."]}, "structures": [{"species": "TaCl2(OMe)", "spin": "singlet", "⟨S²⟩_in_ωB97M-V": 0.26, "spins_relaxed": ["singlet", "triplet"], "electronic_energies_of_other_low_spins_over_this_one_eV": {"triplet": {"ωB97M-V": 0.17, "PBE0-D3(BJ)": 0.02, "r²SCAN-D4": 0.08, "B2GP-PLYP-D3(BJ)": 0.12}}, "starts_relaxed": {"by the learned potential": 50, "by DFT": 10}, "in_ωB97X-D3(BJ)": {"parts": [{"part": "Ta", "count": 1, "Hirshfeld_charge_e": 0.39, "Hirshfeld_spin": 0.0}, {"part": "Cl", "count": 2, "distances_Å": {"Ta–Cl": 2.276}, "Hirshfeld_charge_e": -0.16, "Hirshfeld_spin": 0.0}, {"part": "OMe", "count": 1, "distances_Å": {"Ta–O": 1.822}, "Hirshfeld_charge_e": -0.06, "Hirshfeld_spin": 0.0}], "angles_degrees": {"Cl–Ta–Cl": [123], "Cl–Ta–O": [119]}, "zero_point_energy_eV": 1.202, "harmonic_wavenumbers_cm⁻¹": "44 61 66 85 139 174 378 412 545 1186 1186 1237 1488 1500 1502 3069 3156 3158", "atoms_Å": "Ta 0.000 0.000 0.000; Cl -1.266 -1.871 0.275; Cl -0.661 2.050 0.734; C 2.851 -0.274 -1.497; O 1.607 -0.147 -0.846; H 2.711 -0.107 -2.567; H 3.245 -1.277 -1.328; H 3.544 0.467 -1.095"}}, {"species": "TaCl2(OMe)⁺", "spin": "doublet", "⟨S²⟩_in_ωB97M-V": 0.75, "starts_relaxed": {"by the learned potential": 22, "by DFT": 7}, "in_ωB97X-D3(BJ)": {"parts": [{"part": "Ta", "count": 1, "Hirshfeld_charge_e": 0.89, "Hirshfeld_spin": 0.99}, {"part": "Cl", "count": 2, "distances_Å": {"Ta–Cl": 2.225}, "Hirshfeld_charge_e": 0.01, "Hirshfeld_spin": 0.01}, {"part": "OMe", "count": 1, "distances_Å": {"Ta–O": 1.79}, "Hirshfeld_charge_e": 0.1, "Hirshfeld_spin": 0.0}], "angles_degrees": {"Cl–Ta–Cl": [123], "Cl–Ta–O": [118]}, "zero_point_energy_eV": 1.217, "harmonic_wavenumbers_cm⁻¹": "31 49 77 102 184 208 448 474 562 1165 1173 1176 1484 1486 1490 3099 3207 3210", "atoms_Å": "Ta 0.000 0.000 0.000; Cl -1.233 -1.832 0.271; Cl -0.635 2.010 0.714; C 2.853 -0.279 -1.499; O 1.578 -0.149 -0.831; H 2.689 -0.072 -2.555; H 3.205 -1.298 -1.348; H 3.533 0.446 -1.058"}}, {"species": "TaCl2(OMe)⁻", "spin": "doublet", "⟨S²⟩_in_ωB97M-V": 0.76, "spins_relaxed": ["doublet", "quartet"], "electronic_energies_of_other_low_spins_over_this_one_eV": {"quartet": {"ωB97M-V": 0.29, "PBE0-D3(BJ)": 0.08, "r²SCAN-D4": 0.11, "B2GP-PLYP-D3(BJ)": 0.37}}, "starts_relaxed": {"by the learned potential": 44, "by DFT": 14}, "in_ωB97X-D3(BJ)": {"parts": [{"part": "Ta", "count": 1, "Hirshfeld_charge_e": -0.03, "Hirshfeld_spin": 0.89}, {"part": "Cl", "count": 2, "distances_Å": {"Ta–Cl": 2.38}, "Hirshfeld_charge_e": -0.36, "Hirshfeld_spin": 0.06}, {"part": "OMe", "count": 1, "distances_Å": {"Ta–O": 1.867}, "Hirshfeld_charge_e": -0.26, "Hirshfeld_spin": 0.0}], "angles_degrees": {"Cl–Ta–Cl": [100], "Cl–Ta–O": [129, 131]}, "zero_point_energy_eV": 1.165, "harmonic_wavenumbers_cm⁻¹": "38i 15i 61 70 75 183 309 320 497 1187 1189 1261 1480 1500 1501 3010 3072 3075", "atoms_Å": "Ta 0.000 0.000 0.000; Cl -1.241 -2.000 0.355; Cl -1.487 1.588 0.961; C 2.904 0.397 -1.410; O 1.669 0.222 -0.807; H 2.779 0.792 -2.426; H 3.440 -0.558 -1.470; H 3.515 1.102 -0.832"}}], "notes_on_the_results": {"doubts": ["In ωB97M-V, TaCl2(OMe) is a mixture of spins (⟨S²⟩ is 0.26, against 0.00 for a pure singlet), and no energy is corrected for that.", "The methods disagree on the spin of TaCl(OMe): the quartet is lower in PBE0-D3(BJ) and r²SCAN-D4, by up to 0.14 eV. The relaxed TaCl(OMe) is taken as the doublet in every method.", "In ωB97M-V, TaCl(OMe) is a mixture of spins (⟨S²⟩ is 0.96, against 0.75 for a pure doublet), and no energy is corrected for that.", "The methods disagree on the spin of TaCl(OMe)⁻: the singlet is lower in r²SCAN-D4, by up to 0.09 eV. The relaxed TaCl(OMe)⁻ is taken as the triplet in every method.", "The methods disagree on the spin of TaCl2: the doublet is lower in ωB97M-V, by up to 0.03 eV. The relaxed TaCl2 is taken as the quartet in every method.", "The methods disagree on the spin of TaCl2⁻: the singlet is lower in r²SCAN-D4, by up to 0.10 eV. The relaxed TaCl2⁻ is taken as the triplet in every method."]}, "run_times": ["search over shapes, conformers and spins, with the learned potential OrbMol-v2, 2 runs (7 to 8 atoms): 22 to 44 s each on 4 vCPUs (AMD EPYC).", "ωB97X-D3(BJ) relaxations of a neutral species, with its vibrations, and its single points in four functionals and with spin–orbit coupling, and its ions at that structure, its Hartree–Fock orbitals and its dipole in small fields, in PySCF (8 atoms): 982 s on 8 vCPUs (AMD EPYC).", "CCSD(T) in a quadruple-zeta basis, in PySCF, 12 runs (7 to 8 atoms): 380 to 3,272 s each on 16 vCPUs (AMD EPYC, Intel Xeon).", "search over the ions' shapes, conformers and spins, with the learned potential OrbMol-v2, 4 runs (3 to 8 atoms): 21 to 49 s each on 4 vCPUs (AMD EPYC).", "ωB97X-D3(BJ) relaxations of a cation, with its vibrations, and its single points in four functionals and with spin–orbit coupling, in PySCF (8 atoms): 617 s on 8 vCPUs (AMD EPYC).", "ωB97X-D3(BJ) relaxations of an anion, with its vibrations, and its single points in four functionals and with spin–orbit coupling, in PySCF (8 atoms): 2,262 s on 8 vCPUs (AMD EPYC).", "ωB97X-D3(BJ) relaxations of a neutral species, with its vibrations, and its single points in four functionals and with spin–orbit coupling, and its ions at that structure, its Hartree–Fock orbitals and its dipole in small fields, in PySCF, 4 runs (1 to 7 atoms): 20 to 1,694 s each on 4 vCPUs (AMD EPYC).", "ωB97X-D3(BJ) relaxations of a cation, with its vibrations, and its single points in four functionals and with spin–orbit coupling, in PySCF, 4 runs (1 to 7 atoms): 14 to 900 s each on 4 vCPUs (AMD EPYC, Intel Xeon).", "ωB97X-D3(BJ) relaxations of an anion, with its vibrations, and its single points in four functionals and with spin–orbit coupling, in PySCF, 4 runs (1 to 7 atoms): 13 to 1,077 s each on 4 vCPUs (AMD EPYC).", "CCSD(T) in a quadruple-zeta basis, in PySCF, 6 runs (1 to 5 atoms): 6 to 30 s each on 4 vCPUs (AMD EPYC).", "CCSD(T) in a quadruple-zeta basis, in PySCF, 6 runs (3 atoms): 155 to 447 s each on 8 vCPUs (AMD EPYC, Intel Xeon).", "a repeat of two charges' ωB97M-V single points, for the orbital between them, in PySCF, 2 runs (8 atoms): 105 to 123 s each on 8 vCPUs (AMD EPYC, Intel Xeon)."]}